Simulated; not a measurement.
{"formula": "Ba3Mg7In4", "space_group": "C2/m", "property": "relaxed structure and formation energy", "method": {"name": "r²SCAN", "program": "dft", "known_error": "On alloys and other crystals with few anions or none in our tests, it missed measured formation enthalpies by 0.05 eV per atom and volumes by 1.5% on average. Its competing phases and elements may have used any of our builds. Put on one zero, their energies agreed within 0.13 meV per atom in nine of ten, but about one magnetic run in fifty ended in another state."}, "notes": ["A learned potential took the relaxation's first steps, and DFT finished it. No distortion of lower symmetry was looked for, except any that an order of spins or orbitals brings, so the crystal may be unstable against one.", "The hull is built from a list of measured and predicted phases of these elements, in the same method. Most of those were relaxed by a learned potential and then loosely by DFT, which in a few left the potential's cell as it was.", "The states at the Fermi level are averaged over about 0.1 eV.", "A label such as Ba1 counts that element's sites, in the structure's order.", "The formation energy is relative to bcc Ba, hcp Mg and tetragonal In.", "Our list of phases has no other structure of this formula, so none was compared."], "values": {"formation_energy_eV_per_atom": -0.309, "energy_above_hull_meV_per_atom": 33, "cohesive_energy_eV_per_atom": 2.29, "band_gap_eV": 0.0, "states_at_fermi_level_per_eV_per_atom": 0.53, "unenhanced_sommerfeld_coefficient_mJ_per_K2_per_mol_of_atoms": 1.24, "density_g_per_cm3": 4.16, "volume_Å3_per_atom": 29.68, "magnetic_order": "none", "dimensions_of_bonding": 3, "is_polar": false, "nearest_neighbours_Å": {"Mg–In": 2.96, "Ba–Mg": 3.58, "Ba–In": 3.59}, "neighbours": {"Ba1": "6 In (2 at 3.61 and 4 at 3.77 Å) and 10 Mg (2 at 3.73, 4 at 3.97 and 4 at 4.16 Å)", "Ba2": "10 Mg at 3.58 to 4.05 Å and 6 In at 3.59 to 4.01 Å", "Mg1": "2 In at 2.98 Å, 6 Mg (4 at 3.26 and 2 at 3.33 Å) and 4 Ba at 4.05 Å", "Mg2": "3 In (2 at 2.96 and 1 at 3.15 Å), 3 Mg (1 at 3.33 and 2 at 3.46 Å) and 4 Ba (2 at 3.62, 1 at 3.63 and 1 at 3.73 Å)", "Mg3": "4 In (1 at 3.00, 2 at 3.02 and 1 at 3.19 Å), 1 Mg at 3.12 Å and 5 Ba (2 at 3.58, 1 at 3.72 and 2 at 3.97 Å)", "Mg4": "3 In (1 at 3.00 and 2 at 3.23 Å), 5 Mg (1 at 3.12, 2 at 3.26 and 2 at 3.46 Å) and 4 Ba (1 at 3.73, 1 at 3.75 and 2 at 4.16 Å) [1 more Mg at 4.04 Å]", "In1": "6 Mg at 2.98 to 3.23 Å and 4 Ba (2 at 3.59, 1 at 3.61 and 1 at 4.01 Å)", "In2": "5 Mg (2 at 2.96, 2 at 3.00 and 1 at 3.15 Å) and 5 Ba (2 at 3.62, 2 at 3.77 and 1 at 4.00 Å)"}, "lowest_mixture_of_other_formulas": [{"formula": "BaMg2In2", "space_group": "I4/mmm", "share_of_atoms": 0.483, "formation_energy_eV_per_atom": -0.421, "structure_is_from": "the Materials Project"}, {"formula": "BaMgIn", "space_group": "P4/nmm", "share_of_atoms": 0.277, "formation_energy_eV_per_atom": -0.439, "structure_is_from": "Alexandria"}, {"formula": "Ba2Mg17", "space_group": "R-3m", "share_of_atoms": 0.239, "formation_energy_eV_per_atom": -0.068, "structure_is_from": "the Materials Project"}], "energy_above_that_mixture_meV_per_atom": 33}, "structure": {"cell": {"a": 18.562, "b": 5.113, "c": 10.594, "beta": 124.24}, "sites": [["Ba", "2a", 0, 0, 0], ["Ba", "4i", 0.295, 0, 0.2936], ["Mg", "2c", 0, 0, 0.5], ["Mg", "4i", 0.1516, 0, 0.4245], ["Mg", "4i", 0.3309, 0, 0.9815], ["Mg", "4i", 0.4988, 0, 0.6894], ["In", "4i", 0.1269, 0, 0.8384], ["In", "4i", 0.3455, 0, 0.7134]], "relaxed_in": "r²SCAN", "before_relaxation": {"source": "a calculated one from the Alexandria database", "space_group": "C2/m", "cell": {"a": 18.59, "b": 5.161, "c": 10.55, "beta": 124.11}, "sites": [["Ba", "2a", 0, 0, 0], ["Ba", "4i", 0.2948, 0, 0.2946], ["Mg", "2c", 0, 0, 0.5], ["Mg", "4i", 0.1479, 0, 0.4245], ["Mg", "4i", 0.332, 0, 0.9814], ["Mg", "4i", 0.4993, 0, 0.6864], ["In", "4i", 0.1297, 0, 0.8412], ["In", "4i", 0.3459, 0, 0.7123]]}}, "notes_on_the_results": {"notes": ["The relaxed crystal is itself among the listed phases, one from Alexandria.", "No moments survive from a start with parallel spins."]}, "run_times": {"relaxation_and_ground_state": ["The learned potential PET-MAD, first guess at the structure, which DFT may not use (14 atoms): 13 s on 4 vCPUs (AMD EPYC).", "r²SCAN single point, 2 runs (14 atoms): 15 s (96 k-points, light settings) and 40 s (36 k-points, spin-polarised) on 4 vCPUs (AMD EPYC).", "r²SCAN single point, 2 runs (14 atoms): 13 s (96 k-points, spin-polarised, light settings) and 14 s (240 k-points) on 16 vCPUs (AMD EPYC).", "r²SCAN relaxation (14 atoms, 96 k-points, 6 steps): 20 s on 16 vCPUs (AMD EPYC).", "r²SCAN single point with band energies (14 atoms, 135 k-points, bands at 180 k-points): 28 s on 16 vCPUs (AMD EPYC).", "Together these used 25 vCPU-minutes."]}}